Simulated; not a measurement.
{"formula": "Bi2Mg4O9", "space_group": "P-3c1", "property": "point defect", "of": {"defect": "interstitial Bi"}, "method": {"name": "r²SCAN supercell at one k-point, searched from several starting structures in PBEsol, corrected for its size, and set against HSE06's band edges", "program": "VASP 6.6.1, with our DFT code for the band edges and the permittivity, and pydefect 0.10.1 for the correction", "known_error": "This sort of defect wasn't checked systematically, but donors' levels deeper than 0.1 eV were 0.4 eV from measured ones on average, and anion vacancies' 0.6 eV; formation energies were 0.5 eV off for Schottky and Frenkel pairs, nearly all in halides, and a like calculation of neutral oxygen vacancies was 0.8 eV off."}, "notes": ["Charges from +5 to +1 were calculated, in a supercell of 120 atoms whose images lie 10.6 Å apart. There, at one mean-value k-point, away from Γ, VASP relaxed 20 defect structures with PBEsol, and then, with r²SCAN, the best at each charge that the defect held. A relaxation stops, often at its first step in the second functional, once it is predicted to gain under 4 meV more in the first or 8 meV in the second, and that gain is counted. One that runs out of steps may have up to 50 meV left. The size correction (after Kumagai and Oba) uses a static permittivity of 9.8 to 13.7 by axis.", "The remaining notes are on the crystal's structure and ground state.", "The gap in r²SCAN is typically 20 to 30% too narrow, by our tests."], "caution": "Some of these results are doubtful; see the notes after them.", "structure": {"cell": {"a": 5.287, "c": 14.23}, "sites": [["Bi", "4c", 0, 0, 0.1406], ["Mg", "4d", "1/3", "2/3", 0.0166], ["Mg", "4d", "1/3", "2/3", 0.3124], ["O", "6f", 0.2966, 0, 0.25], ["O", "12g", 0.0298, 0.3704, 0.9163]], "relaxed_in": "r²SCAN", "starting_structure": "a calculated one from the Alexandria database"}, "values": {"host_band_gap_eV": 2.85, "stable_charges": [4, 3, 2, 1, 0], "further_charges_may_be_stable": true, "transition_levels": [{"charges": "+4/+3", "above_valence_band_eV": 0.8, "below_conduction_band_eV": 2.04}, {"charges": "+3/+2", "above_valence_band_eV": 1.77, "below_conduction_band_eV": 1.08}, {"charges": "+2/+1", "above_valence_band_eV": 2.38, "below_conduction_band_eV": 0.47}, {"charges": "+1/0", "above_valence_band_eV": 2.81, "below_conduction_band_eV": 0.04, "kind": "shallow donor"}], "formation_energy_with_fermi_level_at_valence_band_top_eV": {"+5": -2.53, "+4": -3.14, "+3": -2.33, "+2": -0.56, "+1": 1.82, "0": 4.63}, "formation_energy_with_fermi_level_in_mid_gap_eV": 1.94, "growth_for_these_energies": {"chemical_potentials_from_elements_at_0_K_eV": {"Bi": -3.09}, "in_equilibrium_with": ["solid MgO from the Materials Project", "solid Bi₄O₇ from the Materials Project"]}, "unpaired_electrons": {"+4": 1, "+3": 0, "+2": 1, "+1": 0}, "capture_of_a_carrier": {"charge_before": 2, "captures": "hole", "zero_phonon_line_eV": 1.77, "relaxation_energy_eV": 0.89, "mean_phonon_energy_meV": 53, "huang_rhys_factor": 16.8, "classical_barrier_to_nonradiative_capture_eV": 0.22, "emission_peak_if_radiative_eV": 0.89, "emission_width_at_300_K_eV": 0.58}}, "ground_state": {"method": "r²SCAN", "program": "our DFT code", "energy_above_hull_meV_per_atom": 0, "magnetic_order": "none"}, "notes_on_the_results": {"notes": ["Aligned by the mean electrostatic potential, HSE06's valence-band top lies 0.82 eV below r²SCAN's, and its conduction-band bottom 0.22 eV above r²SCAN's, whose gap is 1.81 eV with the supercell's settings. These values leave out spin–orbit coupling, which widens the ground state's gap by 0.04 eV. Unless it is said below, a deep level stays put while those edges move, so its depth changes by that edge's shift.", "The level (+1/0) is shallow: no supercell had that charge, and a hydrogen-like model with a calculated band mass of 0.33 free-electron masses binds it by roughly 0.038 eV.", "At a charge of +3, it has 6 O at 2.20 to 2.48 Å, and one Mg atom has moved 3.1 Å away from it. At a charge of +2, with one unpaired electron and 75% of the atoms' spin on three O and one Bi, it has 6 O at 2.22 to 2.47 Å, and one Mg atom has moved 3.1 Å away from it. At a charge of +4, with one unpaired electron and 80% of the atoms' spin on five O and one Bi, it has 6 O at 2.15 to 2.36 Å, and one Mg atom has moved 3.1 Å away from it. At a charge of +1, it has 6 O at 2.18 to 2.55 Å, and one Mg atom has moved 3.1 Å away from it.", "At a charge of +5 it or the atoms near it can rearrange, but the best such structure that was found misses being stable by 0.60 eV where it comes nearest: it has 6 O at 2.06 to 2.27 Å, and one Mg atom has moved 3.1 Å away from it.", "By these energies the crystal can't form from O₂ at 1000 K and 1 bar (−1.10 eV for O), so the growth that needs the least of that gas is taken, whether or not it is the best. From its element at 0 K, whatever else that would form, it costs 3.09 eV less.", "At a charge of +2 the defect can capture a hole from the valence-band top, which frees 1.77 eV. The atoms then move, by 3.1 amu^½ Å in mass-weighted distance, and give 0.89 eV to phonons, so the emission peaks at 0.89 eV. Of that relaxation, 0.18 eV is the correction for the cell's size, mostly for the ions' polarisation beyond it. The motion and its forces are only those within the cell. By the forces that set off that motion, the phonons' mean energy is 53 meV, and so the Huang–Rhys factor is 17. That makes the band 0.51 eV wide at half its height in the cold, and 0.58 eV at 300 K. The two states' parabolas cross 0.22 eV up, which is the classical barrier to capture without light. Any error in HSE06's gap passes into these energies. Stiff modes rule the phonons' mean energy, so the Huang–Rhys factor is a lower bound. The hole is taken from its band's edge, though by this method it first traps itself in this crystal, by 0.44 eV, which would lower the zero-phonon line by as much. In our tests in GaN, this method's emission peaks were 0.15 to 0.9 eV too low.", "No run was made at a charge of 0, so a deeper state there isn't ruled out. No run was made at a negative charge, since the search stops where PBEsol shows no level of the defect's own for more electrons, so such a state isn't ruled out. No search was made for a distortion that traps its electron on the host's atoms, and one so light is taken to stay free.", "With the Fermi level less than 0.78 eV above the valence-band top its energy is below zero, so it would form until it had pushed the Fermi level back.", "The size correction reaches 5.1 eV, so the energy at a charge of +5, +4 and +3 is less sure. The level (+4/+3) lies inside r²SCAN's own valence band, and would leave the gap if it moved with that edge to HSE06's. Each charge's spin was chosen at a k-point that splits degenerate levels, and in PBEsol unless another came close there, so a higher one may be the true one. Only its likeliest places were calculated, so a lower one may have been missed. At a charge of +3, +2, +4 and +1 it has pushed one Mg so far that it may have taken that atom's site, and left that atom as the interstitial. The two may then cost less apart. Only the nearest neighbours are listed, so longer bonds may be left out. In such a compound of Bi, HSE06's gap may be too wide as well as too narrow, and the levels' depths err with it. The edges' error also passes into the formation energies of charged states, and of those with a shallow or localised carrier."]}, "run_times": {"this_property": ["Our DFT code, HSE06 single point with band energies (30 atoms, 36 k-points, bands at 1 k-point): 78 s on 16 vCPUs (AMD EPYC).", "Our DFT code, r²SCAN single point with band energies (30 atoms, 72 k-points, bands at 4 k-points): 20 s on 4 vCPUs (AMD EPYC).", "Our DFT code, r²SCAN DFPT Γ-point phonons, permittivity and Born charges with their ground state (30 atoms, 50 k-points, further k-points of its own for the field's response): 2.0 min on 16 vCPUs (AMD EPYC).", "pydefect, finite-size charge corrections, 27 runs: 2 to 4 s each on 4 vCPUs, summing to 72 s.", "Its runs, timed or not, include those on the perfect crystal, and any on an element, but not those behind its hull of competing phases."]}}